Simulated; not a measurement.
{"formula": "Cd7ZnTe8", "space_group": "F-43m", "property": "point defect", "of": {"defect": "Zn vacancy"}, "method": {"name": "HSE06 supercell at one k-point, with the atoms held where r²SCAN+rVV10 left them after a search in PBEsol, and corrected for its size", "program": "VASP 6.6.1, with our DFT code for the band gap and the permittivities, and pydefect 0.10.1 for the correction", "known_error": "This sort of defect wasn't checked systematically, but donors' levels deeper than 0.1 eV were 0.3 eV from measured ones on average, and anion vacancies' 0.5 eV."}, "notes": ["Charges from +2 to −2 were calculated, in a supercell of 64 atoms whose images lie 12.9 Å apart. There, at one mean-value k-point, away from Γ, VASP relaxed 19 defect structures with PBEsol, and then, with r²SCAN+rVV10, the best at each charge that the defect held. A relaxation stops, often at its first step in the second functional, once it is predicted to gain under 4 meV more in the first or 8 meV in the second, and that gain is counted. One that runs out of steps may have up to 50 meV left. The size correction (after Kumagai and Oba) uses a static permittivity of 10.5.", "At a charge of 0 or above, the vacancy's holes can bond the anions around it in many ways. So further starting structures brought those anions together, or moved one towards the empty site. The most promising new structures, if any, were also relaxed in r²SCAN+rVV10, and count where it finds them clearly lower. A still lower one isn't ruled out.", "The remaining notes are on the crystal's structure and ground state.", "Without spin–orbit coupling, a narrow gap in r²SCAN+rVV10 of a compound of Sb, Te, Hg or Tl can be too wide as well as too narrow.", "With spin–orbit coupling a gap in r²SCAN+rVV10 is usually too narrow, so it needn't be nearer the real one than the gap without."], "caution": "Some of these results are doubtful; see the notes after them.", "structure": {"cell": {"a": 12.924}, "sites": [["Cd", "4a", 0, 0, 0], ["Cd", "24g", 0.0015, 0.25, 0.25], ["Zn", "4b", 0.5, 0.5, 0.5], ["Te", "16e", 0.3804, 0.3804, 0.3804], ["Te", "16e", 0.8749, 0.8749, 0.8749]], "relaxed_in": "r²SCAN+rVV10", "starting_structure": "an ordered model of a disordered alloy, made by putting other elements into a structure from the Materials Project or the Crystallography Open Database and relaxing it with the learned potential PET-OMat"}, "values": {"host_band_gap_eV": 1.61, "stable_charges": null, "transition_levels": [{"charges": "+2/0", "above_valence_band_eV": null, "below_conduction_band_eV": null}, {"charges": "0/-2", "above_valence_band_eV": null, "below_conduction_band_eV": null}]}, "ground_state": {"method": "r²SCAN+rVV10", "program": "our DFT code", "energy_above_hull_meV_per_atom": 7, "magnetic_order": "none"}, "notes_on_the_results": {"notes": ["VASP then ran HSE06 on four of the defect's structures and on the perfect cell, with the atoms held. Those are the states that were stable in r²SCAN or might become so, and the hybrid hasn't tested any other charge. The valence-band top is the perfect cell's highest level, moved by r²SCAN's step from its k-point to the true top, and the gap of 1.6 eV is HSE06's by our DFT code. These values leave out spin–orbit coupling, which narrows the ground state's gap by 0.26 eV.", "As the Fermi level rises through the gap, the defect's charge seems to go from +2 to 0, then −2. (+2/0) isn't settled, and came out 0.36 eV above the valence-band top and 1.24 eV below the conduction-band bottom. It takes more than one electron at once (negative U), and there the charge +1 lies 0.67 eV higher. (0/−2) isn't settled: at a charge of −1, no state was found that holds its hole, but with a calculated band mass of 0.63 free-electron masses that would be bound too tightly for a hydrogen-like model. Whatever that state's energy, the charges 0 and −2 cross 0.39 eV above the valence-band top and 1.22 eV below the conduction-band bottom. The charge of 0 may not be stable at all, since the state at a charge of −1 may lie lower.", "Counting from the valence-band top, the study from r²SCAN+rVV10's energies, in the same gap, has (+2/0) at 0.18 eV; (0/−2) unsettled at 0.28 eV.", "At a charge of −2, its 4 nearest Te (at first 2.68 Å away) move about 0.1 Å inwards. At a charge of 0, one Te atom nearby moves 1.0 Å towards the site, and then has 1 Te at 2.85 Å and 2 Cd at 2.89 Å, while one other Te atom moves 0.5 Å. At a charge of +2, one Te atom nearby moves 3.3 Å, into the empty site, and then has 3 Te at 2.95 Å.", "At a charge of +2 it has in effect become Te on Zn's site beside a vacancy of Te. No barrier to that change was calculated, so a plain vacancy may persist, with other levels. Only the nearest neighbours are listed, so longer bonds may be left out.", "The remaining notes are on the crystal's structure and ground state.", "The ground state's band edges weren't searched for again with spin–orbit coupling, so its gap with that may be too wide."]}, "run_times": {"this_property": ["Our DFT code, r²SCAN single point, 2 runs (16 atoms): 9 s (16 k-points) and 15 s (4×4×4 k-mesh) on 4 vCPUs (AMD EPYC).", "Our DFT code, r²SCAN single point with band energies, 3 runs (16 atoms): from 8 s (16 k-points, bands at 2 k-points) to 26 s (16 k-points, bands at 22 k-points) on 4 vCPUs (AMD EPYC), summing to 53 s.", "Our DFT code, HSE06 single point (16 atoms, 3×3×3 k-mesh): 67 s on 16 vCPUs (AMD EPYC).", "Our DFT code, r²SCAN DFPT Γ-point phonons, permittivity and Born charges with their ground state (16 atoms, 4×4×4 k-mesh, further k-points of its own for the field's response): 3.0 min on 16 vCPUs (AMD EPYC).", "pydefect, finite-size charge corrections, 20 runs: 2 to 3 s each on 4 vCPUs, summing to 42 s.", "Its runs, timed or not, include those on the perfect crystal, and the semilocal search for the defect's structures."]}}